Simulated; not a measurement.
{"step": "Mo(NO)* → Mo* + NO*", "face": "Mo(321)", "about": "Part of a network of reactions for the thermal atomic layer deposition of Mo on itself. The slab was cut from the crystal at rev-vdW-DF2's lattice (a = 3.149 Å), and is 8.2 Å thick, with its lowest 45% of atoms held. It has narrow (110) terraces, between close-packed steps. In rev-vdW-DF2's tests of this slab with Cl, CO and an adatom, a finer k-mesh than the energies' moved an energy of adsorption by up to 0.02 eV (0.9%), a wider cell (where the site was the same) by 0.010 eV (0.5%), and more held layers by 0.007 eV (0.4%), where the percentages are of those energies' mean size.", "method": "Plane-wave PAW DFT in our DFT code. rev-vdW-DF2 made the structures and vibrations, from starts that learned potentials proposed, and r²SCAN+rVV10, optB88-vdW and RPBE are single points on those structures. optB88-vdW is close kin to rev-vdW-DF2, so their agreement shows little, and RPBE has no dispersion, so it binds large fragments too weakly. A star marks what is adsorbed. Each fragment is alone in its cell on a clean face, where a film that grows is crowded and rough. Energies are electronic, with no zero-point energy unless they say so. The slab is Mo66, with its lowest 30 atoms held, in a cell of 1.11 nm² by 22.5 Å, with a dipole correction. Its k-mesh is 2×2 shifted for structures and 3×3 for energies, which are extrapolated from a Gaussian smearing of 0.2 eV. Each energy had a search for lower electronic states. rev-vdW-DF2's also tested for a magnet, and the other methods have spin only where it found one. Wavenumbers are with the slab held still, so by the reduced mass the stretch of a bond to one of its atoms is too low, by up to about half where that atom is much the lighter. Reactants and products are each at their lowest found, and apart, from runs that aren't among those timed here. Atoms count as bonded within 1.22 times the sum of their covalent radii plus 0.1 Å, and hollows of different stacking aren't told apart.", "search": "The learned potential PET-MAD began 18 scans and 40 guesses with the bonds half made, and refined the lowest, which it also tried at 24 other places. Another learned potential climbed from 32 copies of the lowest tops. DFT tried 2 of the lowest paths, and a lower one may exist. Moves between sites and conformers are taken to be faster than the step. One calculator jumped between all these structures, which is the likely cause of any warning on its trajectory's energy.", "known_errors": ["Against 15 barriers of small molecules on Ru, Rh, Ir and NiAl, derived from measurements (three are those of functionals that match molecular beams, one of them RPBE), the mean absolute error was 0.41 eV (46% of the mean size) in rev-vdW-DF2, 0.50 (55%) in r²SCAN+rVV10, 0.35 (39%) in optB88-vdW and 0.16 (18%) in RPBE. On average rev-vdW-DF2 put the 7 from the gas 0.56 eV (77%) too low, the 5 splittings on the surface 0.29 eV (31%) too low and the 3 recombinations 0.28 eV (22%) too high. In rev-vdW-DF2, 29 differences between them of over 0.2 eV (0.87 on average) were 58% off, and 86% had the right sign. So rev-vdW-DF2 missed our pass mark (0.2 eV and 25%, with differences under 50% off and 85% right in sign). RPBE met it. Trends between faces are barely tested. No measured case had a halogen, a precursor or a large ligand, or was on Mo or a silicide.", "In all 26 whole reactions that were checked against tabulated enthalpies (of metal halides, carbonyls and RuO₄), all four methods put the way from the gaseous precursor to the film too far uphill, by a mean 1.6 to 1.9 eV a molecule (47% to 57% of the mean size). Their spread doesn't show this error, and how it's shared among the steps is unknown.", "A random 162 steps were searched again on PET-MAD alone, about three times as hard and from another seed. In rev-vdW-DF2 its top was over 0.1 eV lower (about 14% of a typical barrier) in 24, and that much higher in 11. Only 10 of the lower ones were converged saddles that lead to the products, and those were at most 0.5 eV lower.", "As a test of the program alone, VASP made r²SCAN+rVV10 single points on the same structures for 1099 steps of smaller fragments without spin. Its barriers differed from our DFT code's by a mean 0.004 eV (0.6% of their mean size), and by at most 0.03."], "outcome": "The top is a saddle that was converged on DFT's forces, with a negative curvature along its mode. DFT relaxations from its two sides gave the structures before and after it. Those could stop at 0.05 eV/Å, so either may be a shelf and no true minimum.", "top_above_the_reactants_eV": {"rev-vdW-DF2": 0.61, "r²SCAN+rVV10": 0.61, "optB88-vdW": 0.62, "RPBE": 0.53, "range": "0.09 eV, 15% of their mean size (0.01 eV without RPBE)"}, "reaction_energy_eV": {"rev-vdW-DF2": 0.23, "r²SCAN+rVV10": 0.23, "optB88-vdW": 0.24, "RPBE": 0.08, "range": "0.16 eV, 82% of their mean size (0.01 eV without RPBE)", "signs": "agree"}, "rates": {"about": "By transition-state theory, at kT/h over the highest in free energy of the top and the two sides, with no tunnelling, diffusion or count of equivalent paths. Where two fragments meet, a constant is per site, and is to be multiplied by both coverages. The adsorbate's atoms vibrate harmonically on a rigid slab, with imaginary modes and those under 50 cm⁻¹ raised to that, which understates the entropy of what is loosely bound.", "°C": [200, 300, 400], "forward": {"rev-vdW-DF2_zero_point_change_to_the_top_eV": 0.0, "rev-vdW-DF2_prefactor_over_the_top_at_300_°C_per_s": "1.0e+13", "log10_rate_constant_per_s": {"rev-vdW-DF2": [6.5, 7.7, 8.5], "r²SCAN+rVV10": [6.5, 7.7, 8.5], "optB88-vdW": [6.5, 7.6, 8.4], "RPBE": [7.4, 8.4, 9.1], "range": [0.9, 0.8, 0.7], "range_without_RPBE": [0.0, 0.1, 0.1]}}, "backward": {"rev-vdW-DF2_zero_point_change_to_the_top_eV": -0.02, "rev-vdW-DF2_prefactor_over_the_top_at_300_°C_per_s": "7.2e+12", "log10_rate_constant_per_s": {"rev-vdW-DF2": [9.0, 9.7, 10.2], "r²SCAN+rVV10": [9.0, 9.7, 10.2], "optB88-vdW": [9.0, 9.7, 10.2], "RPBE": [8.2, 9.1, 9.7], "range": [0.8, 0.6, 0.5], "range_without_RPBE": [0.0, 0.0, 0.0]}}}, "in_rev-vdW-DF2": {"apart": {"Mo(NO)*": "Mo to 6 Mo; N to 3 Mo; O to 1 Mo", "Mo*": "Mo to 6 Mo", "NO*": "N to 3 Mo; O to 1 Mo"}, "along_the_path": {"before": {"eV_against_the_top_on_the_structures_mesh": -0.62, "parting_Mo1–O3_Å": 2.15, "bonded": "Mo to 6 Mo; N to 3 Mo; O to 1 Mo"}, "top": {"eV_against_the_top_on_the_structures_mesh": 0.0, "parting_Mo1–O3_Å": 3.49, "bonded": "Mo to 6 Mo; N to 3 Mo; O to 2 Mo"}, "after": {"eV_against_the_top_on_the_structures_mesh": -0.05, "parting_Mo1–O3_Å": 3.54, "bonded": "Mo to 6 Mo; N to 2 Mo; O to 2 Mo"}}, "at_the_top": {"bonds_to_the_slab_Å": {"Mo1–Mo(s)": [2.4, 2.6, 2.6, 2.93, 2.96, 3.03], "N2–Mo(s)": [1.97, 2.07, 2.36], "O3–Mo(s)": [2.16, 2.41]}, "own_bonds_Å": {"N2–O3": 1.36}, "bader_charge_e": -1.33, "bader_charges_e": {"Mo1": -0.07, "N2": -0.63, "O3": -0.62}, "work_function_eV": {"clean": 4.45, "with_it": 4.52}, "d_band_centre_of_the_bonded_atoms_when_clean_eV": -0.18, "largest_move_of_a_slab_atom_Å": 0.21, "wavenumbers_cm-1": "110i 84 104 172 208 274 355 434 995", "structure_Å": "Mo1 0.00 0.00 0.71; N2 1.48 3.53 1.15; O3 0.16 3.40 1.46; Mo(s) 1.13 -1.62 -1.45; Mo(s) -0.90 0.31 -1.50; Mo(s) 0.11 2.67 -0.57; Mo(s) 2.06 0.73 -0.69; Mo(s) -2.90 -0.53 0.02; Mo(s) -0.91 -2.34 0.03; Mo(s) 0.93 5.20 0.06; Mo(s) 3.05 3.07 0.07"}}, "notes_on_the_results": {"doubts": ["Mo(NO)* has a ligand that touches its Mo only by another atom than the usual N, which is 3.20 Å away."]}, "run_times": ["a search for a fragment's poses with the learned potential PET-MAD (69 atoms): 511 s on 16 vCPUs (AMD EPYC).", "a search for a step's saddles with the learned potential PET-MAD (69 atoms): 1,487 s on 16 vCPUs (Intel Xeon).", "rev-vdW-DF2 search for a saddle and its ends in our DFT code, with the learned potential PET-MAD choosing the steps (69 atoms): 1,258 s on 16 vCPUs (AMD EPYC).", "rev-vdW-DF2 relaxation of a slab in our DFT code (66 atoms): 29 s on 16 vCPUs (AMD EPYC).", "rev-vdW-DF2 single point on a slab in our DFT code, with a search for lower electronic states, 3 runs (66 to 69 atoms): 15 to 935 s each on 16 vCPUs (AMD EPYC, Intel Xeon).", "r²SCAN+rVV10 single point on a slab in our DFT code, with a search for lower electronic states, 2 runs (66 to 69 atoms): 109 to 138 s each on 16 vCPUs (AMD EPYC).", "optB88-vdW single point on a slab in our DFT code, with a search for lower electronic states, 2 runs (66 to 69 atoms): 31 to 51 s each on 16 vCPUs (AMD EPYC).", "RPBE single point on a slab in our DFT code, with a search for lower electronic states, 2 runs (66 to 69 atoms): 29 to 42 s each on 16 vCPUs (AMD EPYC).", "searches for saddles and their ends with a learned potential, and not DFT (69 atoms): 35 s on one shared H100.", "rev-vdW-DF2 force constants of an adsorbate by finite differences in our DFT code (69 atoms): 317 s on 16 vCPUs (AMD EPYC)."]}